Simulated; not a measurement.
{"formula": "Cs2CrF6", "space_group": "Fm-3m", "property": "effective masses", "method": {"name": "r²SCAN+U without spin–orbit coupling or phonons, as the bare bands' conductivity masses, averaged over each edge's carriers at 300 K", "program": "The DFT code and BoltzTraP2 26.3.1"}, "notes": ["The distance to the next band is the least at one k-point, among the states within 0.1 eV of the edge.", "The masses are averaged over magnetic domains.", "A density-of-states mass is that of one band with both spins which would hold as many carriers.", "The moments are held in their order, which a real crystal may have lost at 300 K. Another order, even of nearly the same energy, can halve or double a heavy mass.", "Values are capped at 50 mₑ. A heavier mass is only rough, and the interpolation's noise can make it far too light.", "These masses can depend strongly on the U, and with the same U two codes differed by a quarter in one of our tests. Real carriers in such a crystal may hop as small polarons, which are left out.", "The remaining notes are on the crystal's structure and ground state.", "In our tests on five chlorides and bromides, the gap in r²SCAN with a U was up to 1.5 eV too narrow. We have tested no fluoride, whose gap may be several eV too narrow.", "r²SCAN+U can choose the wrong magnetic order, or give one to a crystal that really has none."], "caution": "Some of these results are doubtful; see the notes after them.", "values": {"electron_mass_mₑ": "over 50", "electron_density_of_states_mass_mₑ": 19, "effective_density_of_conduction_states_at_300_K_per_cm3": 2.1e+21, "conduction_bottom_at": "L", "distance_to_the_next_conduction_band_of_its_spin_eV": 2.83, "distance_to_the_conduction_bottom_of_the_other_spin_eV": 1.49, "hole_mass_mₑ": 26, "hole_density_of_states_mass_mₑ": 15, "effective_density_of_valence_states_at_300_K_per_cm3": 1.4e+21, "valence_top_at": "Γ", "distance_to_the_next_valence_band_of_its_spin_eV": 0.0, "distance_to_the_valence_top_of_the_other_spin_eV": 1.66}, "structure": {"cell": {"a": 8.959}, "sites": [["Cs", "8c", 0.25, 0.25, 0.25], ["Cr", "4a", 0, 0, 0], ["F", "24e", 0.2044, 0, 0]], "relaxed_in": "r²SCAN+U (U = 1 eV on Cr)", "starting_structure": "a calculated one from the Materials Project"}, "ground_state": {"method": "r²SCAN+U", "program": "dft", "energy_above_hull_meV_per_atom": 0, "magnetic_order": "ferromagnetic", "kind_of_order_is_decided_in_this_method": false}, "notes_on_the_results": {"notes": ["Electrons, whose edge lies at L: 110 mₑ in all directions. Their density-of-states mass, that of one band with both spins which would hold as many carriers as all their valleys do, is 19.2 mₑ. At the edge's own wavevector, the next band of its spin lies 3.02 eV higher. Among the states within 0.1 eV of the edge, that vertical distance falls to about 2.83 eV. The other spin's edge lies about 1.49 eV higher.", "Two bands of one spin meet at the valence top.", "The gap of these bands, 1.23 eV, is well under HSE06's, 3.28, but HSE06 can overstate the gaps of such compounds, so either may be the nearer.", "The remaining notes are on the crystal's structure and ground state.", "The magnetic order is undecided, since the lowest states are too close to rank with confidence."], "on_the_method": {"known_error": "We have no test on magnets or on bands as narrow as its electrons' and holes', whose masses depend strongly on the functional and the U, and whose real carriers often hop as small polarons."}}, "run_times": {"this_property": ["r²SCAN+U single point with band energies, 4 runs (9 atoms, 6×6×6 k-mesh, spin-polarised): from 8 s (bands at 44 k-points) to 27 s (bands at 320 k-points) on 16 vCPUs (AMD EPYC), summing to 66 s.", "BoltzTraP2, band interpolation and Boltzmann transport (9 atoms, 3 bands, 57 irreducible k-points): 4 s on 4 vCPUs (AMD EPYC).", "Together these used 18 vCPU-minutes."]}}